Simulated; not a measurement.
{"formula": "Ru2ZnP", "space_group": "Cmcm", "property": "orbital make-up of the electronic states", "method": {"name": "r²SCAN, with Löwdin's projections of the states", "program": "our DFT code", "known_error": "In our tests on 61 crystals, our DFT code and VASP agreed within 0.05 eV on a centre and 1 point on a share nine times in ten, but another choice of orbitals often changes a share by 10 to 60% of itself, and typically moves a centre by 0.1 eV, or by 0.3 for an early metal's d and 0.7 for a metal's p."}, "notes": ["Our DFT code projects the states on free atoms' orbitals, made orthogonal by Löwdin's method, and our own script averages over energy, so counts and shares are approximate.", "A shell's centre is the mean energy of the middle 80% of its filled states, over all its element's atoms, and its marks are the means around their 10% and 90% points. Its count includes its share of the bonds, so a formally empty shell has one too.", "In our tests against measurement (in arXiv:1505.05245 and arXiv:2007.11150), r²SCAN put the d states of Zn and Cd 1.6 to 3.2 eV too high.", "Energies are from the Fermi level, and states are counted down to −12 eV, or −17 for Zn 3d and P 3p. A shell may have gaps between its marks, so its centre is a mean and needn't be a level. Weight in a distant band can pull a mark far out, and the centre too.", "Densities of states are of both spins, and are converged to about 5%, except beside narrow peaks and in dips. Those at the Fermi level are averaged over about 0.1 eV, so beside a steep edge they take in its tail.", "The rest of the states lies in shells that aren't named, such as most elements' outer s, or in no orbital, as between the atoms. Most metals' empty p shells aren't projected on, so their neighbours' counts and shares take in part of that weight."], "values": {"filled_shells": {"Ru 4d": {"electrons_per_atom": 7.5, "centre_eV": -2.88, "lower_mark_eV": -6.1, "upper_mark_eV": -0.8}, "Zn 3d": {"electrons_per_atom": 10.0, "centre_eV": -7.36, "lower_mark_eV": -7.7, "upper_mark_eV": -6.5}, "P 3p": {"electrons_per_atom": 3.3, "centre_eV": -5.89, "lower_mark_eV": -7.8, "upper_mark_eV": -3.1}}, "states_at_the_fermi_level_per_eV_per_atom": 0.44, "mean_states_per_eV_per_atom_in_ranges_from_the_fermi_level": {"−1.5 to 0 eV": 0.64, "−0.3 to 0 eV": 0.6, "0 to 0.3 eV": 0.38, "0 to 1.5 eV": 0.46}, "shares_at_the_fermi_level_percent": {"Ru 4d": 85, "P 3p": 5, "Zn 3d": 1, "the rest": 9}, "states_at_the_fermi_level_per_eV_per_atom_of_its_element": {"Ru 4d": 0.75, "Zn 3d": 0.016, "P 3p": 0.092}}, "structure": {"cell": {"a": 3.1, "b": 11.588, "c": 6.013}, "sites": [["Ru", "8f", 0, 0.1377, 0.0042], ["Zn", "4c", 0, 0.4912, 0.25], ["P", "4c", 0, 0.7144, 0.25]], "relaxed_in": "r²SCAN", "starting_structure": "a guess, made by putting other elements into another crystal's structure, and relaxing or resizing it with learned potentials"}, "ground_state": {"method": "r²SCAN", "program": "our DFT code", "energy_above_hull_meV_per_atom": 0, "magnetic_order": "none"}, "notes_on_the_results": {"notes": ["Within 1.5 eV of the Fermi level the density of states, per eV and atom and averaged over about 0.1 eV, is highest (1.17) at the lower end of that range. Within 1.5 eV of the Fermi level it is lowest (0.29) at +0.40 eV."]}, "run_times": {"this_property": ["Our DFT code, r²SCAN single point with density of states (8 atoms, 864 k-points, 5,324-point k-mesh for the density of states): 34 s on 16 vCPUs (AMD EPYC)."]}}